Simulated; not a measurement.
{"formula": "CsBrF2", "space_group": "R-3m", "property": "refractive index and optical absorption", "method": {"name": "r²SCAN by independent particles, moved to HSE06's gap, without excitons, local fields, phonons or spin–orbit coupling", "program": "dft", "known_error": "In our tests on 54 crystals with direct gaps over 1.2 eV, it missed the refractive index measured below the gap by 3% on average, while Abbe numbers were about a quarter too high, and absorption near the edge was often only half the measured."}, "notes": ["Local fields, which are strong in a molecule or a molecular ion, would lower the index most along its bonds, and can halve the birefringence.", "The onsets rest on HSE06's gap, which is too narrow in such halides, and leave out excitons, which lower a real edge and so take back part of that error. In our tests on five, that gap lay from 1.5 eV under the measured edge of absorption to 0.3 above it.", "Coordinates of k are in the reciprocal axes of the conventional cell.", "The remaining notes are on the crystal's structure and ground state.", "The gap of a halide in r²SCAN is typically 25 to 35% too narrow, by our tests."], "caution": "Some of these results are doubtful; see the notes after them.", "structure": {"cell": {"a": 4.982, "c": 17.301}, "sites": [["Cs", "3a", 0, 0, 0], ["Br", "3b", 0, 0, 0.5], ["F", "6c", 0, 0, 0.3859]], "relaxed_in": "r²SCAN", "starting_structure": "a calculated one from the Open Quantum Materials Database"}, "values": {"refractive_index_at_long_wavelengths": 1.52, "electronic_permittivity": 2.3, "refractive_index_at_589_nm": 1.53, "refractive_index_at_589_nm_by_polarisation": {"across c": 1.43, "along c": 1.72}, "birefringence_at_long_wavelengths": 0.272, "birefringence_at_589_nm": 0.294, "abbe_number": 42, "onset_of_direct_absorption_at_1_per_μm_eV": 6.91, "onset_above_band_gap_eV": 2.0, "onset_of_direct_absorption_at_10_per_μm_eV": 7.12, "direct_absorption_at_589_nm_per_μm": 0, "efficiency_of_an_ideal_solar_cell_0.5_μm_thick_by_direct_absorption_percent": 0.0}, "ground_state": {"method": "r²SCAN", "program": "dft", "energy_above_hull_meV_per_atom": 10, "magnetic_order": "none"}, "notes_on_the_results": {"notes": ["Every transition is moved up by 1.19 eV, which makes the least direct gap 5.01 eV, as in HSE06. The band gap in HSE06 is 4.92 eV, and without phonons nothing is absorbed between the two.", "The transition across r²SCAN's least direct gap, at the zone-boundary point k = (0, 0, 1.5), is forbidden or nearly so: its Kane energy 2|p|²/m is under 0.01 eV. The first transition at that point whose mean Kane energy is 1 eV or more lies 2.07 eV higher.", "Direct absorption that is under 1 per μm, but can still matter in a thick piece, begins at the least direct gap of 5.01 eV.", "Some polarisation reaches 1 per μm at 6.83 eV, and at 7.05 eV all of them do, a spread of 0.22 eV. By axis, it is first reached at 6.83 eV across c and 7.05 eV along c.", "Up to 12 eV, the mean ε₂, smoothed by 0.1 eV, has peaks of 12 at 7.5 eV, 0.85 at 10.2 eV and 0.87 at 10.8 eV.", "Spin–orbit coupling, which is left out, narrows the least direct gap by 0.15 eV, and may move the onsets by as much.", "The remaining notes are on the crystal's structure and ground state.", "The crystal lies 10 meV per atom above another structure of this formula, one from our own calculations in space group R-3m too but with its atoms arranged differently."]}, "run_times": {"this_property": ["HSE06 single point with band energies (4 atoms, 50 k-points, bands at 2 k-points): 7 s on 16 vCPUs (Intel Xeon).", "r²SCAN single point with independent-particle optics (4 atoms, 196 k-points, 38 bands, k·p interpolation between the k-points): 13 s on 4 vCPUs (AMD EPYC).", "r²SCAN single point with independent-particle optics (4 atoms, 196 k-points, 1 k-point for the optics, 12 empty bands): 4 s on 4 vCPUs (AMD EPYC).", "Together these used 3.0 vCPU-minutes."]}}